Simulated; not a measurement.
{"formula": "HfCoSb", "space_group": "F-43m", "property": "relaxed structure and ground state", "method": {"name": "revPBE+D3", "program": "dft", "in_general": "The crystal is relaxed with density functional theory in a plane-wave PAW code, using revPBE+D3, with spin. That is revPBE, a GGA functional, with the D3(BJ) correction for dispersion forces. DFT starts from a learned potential's guess (PET-MAD or PET-OMat) where that lies near the starting structure, and from the starting structure too where the guess goes far. A few collinear magnetic orders are tried wherever a moment survives, and the relaxation keeps the starting symmetry unless such an order lowers it. All this is at 0 K, for perfectly ordered crystals, without zero-point energy, spin–orbit coupling or a Hubbard U."}, "structure": {"cell": {"a": 5.984}, "sites": [["Hf", "4a", 0, 0, 0], ["Co", "4c", 0.25, 0.25, 0.25], ["Sb", "4b", 0.5, 0.5, 0.5]], "relaxed_in": "revPBE+D3", "starting_structure": "a calculated one from the Open Quantum Materials Database", "before_relaxation": {"space_group": "F-43m", "cell": {"a": 6.026}, "sites": [["Hf", "4a", 0, 0, 0], ["Co", "4c", 0.25, 0.25, 0.25], ["Sb", "4b", 0.5, 0.5, 0.5]]}}, "values": {"volume_Å3_per_atom": 17.86, "density_g_per_cm3": 11.13, "formation_energy_eV_per_atom": -0.751, "band_gap_eV": 1.16, "least_direct_gap_eV": 1.93, "magnetic_order": "none"}, "notes_on_the_results": {"notes": ["Relaxed HfCoSb: space group F-43m, 3 atoms in the primitive cell, 17.86 Å³ per atom, 11.13 g/cm³", "Neighbours: Hf has 4 Co at 2.59 Å and 6 Sb at 2.99 Å. Co has 4 Sb at 2.59 Å and 4 Hf at 2.59 Å. Sb has 4 Co at 2.59 Å and 6 Hf at 2.99 Å.", "Formation energy: −0.751 eV per atom, from hcp Hf (space group P6_3/mmc), ferromagnetic hcp Co (space group P6_3/mmc) and rhombohedral Sb (space group R-3m).", "Magnetism: no moments survive from a start with parallel spins.", "Band gap (revPBE+D3): 1.16 eV, indirect, from L to X. The least direct gap is 1.93 eV, at a point near k = (0.99, 0.11, 0). Here k is in the reciprocal axes of the conventional cell."]}, "run_times": {"this_calculation": ["The learned potential PET-OMat, first guess at the structure, which DFT may not use (3 atoms): 12 s on 4 vCPUs (AMD EPYC).", "revPBE+D3 single point, 2 runs (3 atoms): 4 s (6×6×6 k-mesh, spin-polarised) and 4 s (9×9×9 k-mesh) on 4 vCPUs (AMD EPYC).", "revPBE+D3 relaxation (3 atoms, 6×6×6 k-mesh, 5 steps): 4 s on 4 vCPUs (AMD EPYC).", "revPBE+D3 single point with band energies, 4 runs (3 atoms, 6×6×6 k-mesh): from 3 s (bands at 47 k-points) to 4 s (bands at 19 k-points) on 4 vCPUs (AMD EPYC), summing to 13 s.", "s-dftd3, D3 dispersion energies at several volumes (3 atoms): 1 s on 4 vCPUs (AMD EPYC).", "Together these used 2.5 vCPU-minutes."]}}